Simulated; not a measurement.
{"formula": "Rb3DyHo2O6", "space_group": "C2/m", "property": "electric field gradients and quadrupole couplings", "method": {"name": "r²SCAN", "program": "our DFT code", "known_error": "In our tests on 74 crystals, 83 quadrupole couplings of various elements lay typically 10% from the measured ones, and within 25% four times in five, though small ones can be far off."}, "notes": ["The gradients are for atoms at rest. Vzz is the tensor's principal value of largest size. A coupling is the size of eQVzz/h, for the isotope's tabulated quadrupole moment Q (Stone, IAEA, INDC(NDS)-0833, 2021). A site's number counts its element's sites in the structure's order.", "Any hyperfine field from the 4f moments of Dy and Ho is left out.", "The remaining notes are on the crystal's structure and ground state.", "Dy and Ho are calculated as trivalent, with their 4f electrons held in the core, so those moments and levels are left out. Their PAW files are pslibrary's, regenerated with an added f projector that was set by agreement with VASP.", "The gap in r²SCAN is usually too narrow, but the 4f levels that are left out, above all Pr's and Tb's, can really lie inside a wide gap, and make the real one narrower still."], "values": {"sites": {"Rb1": {"Vzz_1e21_V_per_m2": -13.1, "asymmetry": 0.0, "Vzz_axis": "at 42° to its shortest bond (to O)", "isotope": "87Rb", "quadrupole_coupling_size_MHz": 42.3, "highest_NQR_line_MHz": 21.1}, "Rb2": {"Vzz_1e21_V_per_m2": -13.1, "asymmetry": 0.0, "Vzz_axis": "at 43° to its shortest bond (to O)", "isotope": "87Rb", "quadrupole_coupling_size_MHz": 42.3, "highest_NQR_line_MHz": 21.1}, "Dy": {"Vzz_1e21_V_per_m2": null}, "Ho": {"Vzz_1e21_V_per_m2": null}, "O1": {"Vzz_1e21_V_per_m2": 0.187, "asymmetry": 0.42, "isotope": "17O", "quadrupole_coupling_size_MHz": 0.116, "highest_NQR_line_MHz": 0.034}, "O2": {"Vzz_1e21_V_per_m2": 0.186, "asymmetry": 0.42, "isotope": "17O", "quadrupole_coupling_size_MHz": 0.115, "highest_NQR_line_MHz": 0.033}}}, "structure": {"cell": {"a": 5.998, "b": 10.389, "c": 6.804, "beta": 107.09}, "sites": [["Rb", "2a", 0, 0, 0], ["Rb", "4g", 0, 0.3333, 0], ["Dy", "2d", 0, 0.5, 0.5], ["Ho", "4h", 0, 0.1667, 0.5], ["O", "4i", 0.2236, 0, 0.6752], ["O", "8j", 0.2258, 0.3326, 0.6752]], "relaxed_in": "r²SCAN", "starting_structure": "a calculated one from the Alexandria database"}, "ground_state": {"method": "r²SCAN", "program": "our DFT code", "energy_above_hull_meV_per_atom": 2, "magnetic_order_without_4f_moments": "none"}, "notes_on_the_results": {"notes": ["In 10²¹ V/m², Vzz comes out as +19.2 (asymmetry 0.00) at Dy and +18.7 (asymmetry 0.00) at Ho. That isn't given as a value, since the 4f electrons are frozen as a round shell, which leaves out their own gradient."]}, "run_times": {"this_property": ["Our DFT code, r²SCAN single point with electric field gradients (12 atoms, 200 k-points): 22 s on 4 vCPUs (Intel Xeon)."]}}